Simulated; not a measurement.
{"formula": "Li2CuCo(PO4)2", "space_group": "P2_1/m", "property": "electric field gradients and quadrupole couplings", "method": {"name": "r²SCAN+U (U = 2.3 eV on Co)", "program": "dft", "known_error": "In our tests on 74 crystals, none a known magnet or with a U, 83 quadrupole couplings lay typically 10% from the measured ones, but small ones can be far off, and in four salts with nearly degenerate d orbitals Fe's Mössbauer splittings were mostly 1.6 to 3 times too large."}, "notes": ["The gradients are for atoms at rest. Vzz is the tensor's principal value of largest size. A coupling is the size of eQVzz/h, for the isotope's tabulated quadrupole moment Q (Stone, IAEA, INDC(NDS)-0833, 2021). A site's number counts its element's sites in the structure's order.", "The gradients are those of the magnetic state, whose order, uneven filling of the orbitals or slight distortion can give a site a gradient or an asymmetry that the structure's symmetry forbids. Where it makes a site's atoms differ, the largest is given. An NQR line leaves out the hyperfine field of that order, which would split it.", "The remaining notes are on the crystal's structure and ground state.", "r²SCAN binds monovalent Cu in oxides too weakly against divalent Cu and the metal, by about 0.1 eV for each Cu atom in our test against measurement. So it makes Cu₂O unstable against CuO and Cu, though the real one is stable.", "r²SCAN+U can choose the wrong magnetic order, or give one to a crystal that really has none."], "caution": "Some of these results are doubtful; see the notes after them.", "values": {"sites": {"Li1": {"Vzz_1e21_V_per_m2": 0.091, "asymmetry": 0.57, "isotope": "7Li", "quadrupole_coupling_size_MHz": 0.088, "highest_NQR_line_MHz": 0.046}, "Li2": {"Vzz_1e21_V_per_m2": -0.076, "asymmetry": 0.48, "isotope": "7Li", "quadrupole_coupling_size_MHz": 0.074, "highest_NQR_line_MHz": 0.038}, "Cu": {"Vzz_1e21_V_per_m2": 20.5, "asymmetry": 0.52, "Vzz_axis": "towards a neighbouring O", "isotope": "63Cu", "quadrupole_coupling_size_MHz": 109, "highest_NQR_line_MHz": 56.9}, "Co": {"Vzz_1e21_V_per_m2": 10.4, "asymmetry": 0.51, "isotope": "59Co", "quadrupole_coupling_size_MHz": 105, "highest_NQR_line_MHz": 21.9}, "P1": {"Vzz_1e21_V_per_m2": 0.68, "asymmetry": 0.08}, "P2": {"Vzz_1e21_V_per_m2": -1.72, "asymmetry": 0.06}, "O1": {"Vzz_1e21_V_per_m2": 8.5, "asymmetry": 0.33, "isotope": "17O", "quadrupole_coupling_size_MHz": 5.26, "highest_NQR_line_MHz": 1.55}, "O2": {"Vzz_1e21_V_per_m2": 8.71, "asymmetry": 0.82, "isotope": "17O", "quadrupole_coupling_size_MHz": 5.39, "highest_NQR_line_MHz": 1.47}, "O3": {"Vzz_1e21_V_per_m2": 8.51, "asymmetry": 0.57, "isotope": "17O", "quadrupole_coupling_size_MHz": 5.27, "highest_NQR_line_MHz": 1.49}, "O4": {"Vzz_1e21_V_per_m2": 8.83, "asymmetry": 0.74, "isotope": "17O", "quadrupole_coupling_size_MHz": 5.47, "highest_NQR_line_MHz": 1.51}, "O5": {"Vzz_1e21_V_per_m2": 8.25, "asymmetry": 0.59, "isotope": "17O", "quadrupole_coupling_size_MHz": 5.1, "highest_NQR_line_MHz": 1.44}, "O6": {"Vzz_1e21_V_per_m2": 8.67, "asymmetry": 0.34, "isotope": "17O", "quadrupole_coupling_size_MHz": 5.36, "highest_NQR_line_MHz": 1.57}}}, "structure": {"cell": {"a": 4.702, "b": 6.021, "c": 9.965, "beta": 92}, "sites": [["Li", "2a", 0, 0, 0], ["Li", "2d", 0.5, 0, 0.5], ["Cu", "2e", 0.0555, 0.25, 0.715], ["Co", "2e", 0.4772, 0.25, 0.2172], ["P", "2e", 0.5906, 0.25, 0.8997], ["P", "2e", 0.9253, 0.25, 0.4089], ["O", "2e", 0.2481, 0.25, 0.4063], ["O", "2e", 0.2623, 0.25, 0.8916], ["O", "2e", 0.7089, 0.25, 0.0462], ["O", "2e", 0.8134, 0.25, 0.5539], ["O", "4f", 0.2208, 0.5488, 0.6626], ["O", "4f", 0.2796, 0.5432, 0.1672]], "relaxed_in": "r²SCAN+U (U = 2.3 eV on Co)", "starting_structure": "a calculated one from the Materials Project"}, "ground_state": {"method": "r²SCAN+U", "program": "dft", "energy_above_hull_meV_per_atom": 11, "magnetic_order": "antiferromagnetic"}, "notes_on_the_results": {"notes": ["By Löwdin's projections, Cu's d orbitals hold 9.25 electrons, and dxy + dx²−y² − (dxz + dyz)/2 − dz² is +0.63, with z along the axis of Vzz. These counts move charge from anions to cations, so they compare only between sites with like neighbours, and to about 0.03 electron. A positive imbalance makes Vzz more positive, but uneven p orbitals, which aren't counted, often outweigh it.", "Where the asymmetry is near 1, Vzz's sign and axis say little.", "The remaining notes are on the crystal's structure and ground state.", "The electrons with a U may settle in several states, and this is the lowest that a search found in this cell.", "The crystal has moments on Cu, which has no U, and in our tests on such compounds the gap in r²SCAN+U was typically a third of HSE06's."]}, "run_times": {"this_property": ["r²SCAN+U single point with electric field gradients (28 atoms, 140 k-points, spin-polarised): 2.8 min on 16 vCPUs (Intel Xeon).", "r²SCAN+U single point (28 atoms, 140 k-points, spin-polarised): 4.2 min on 16 vCPUs (Intel Xeon).", "Together these used 1.9 vCPU-hours."]}}